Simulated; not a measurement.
{"formula": "MgFe2O4", "space_group": "Fd-3m", "property": "band gap", "method": {"name": "HSE06, without phonons or spin–orbit coupling", "program": "dft", "known_error": "In our tests on 44 magnetic insulators of 3d metals, HSE06 missed the measured gap, mostly an edge of absorption, by 0.7 eV on average, and was usually too wide."}, "notes": ["Whether the gap is direct is judged in the zone of the magnetic cell, which is twice as large as the crystal's primitive cell and folds its bands.", "Excitations within a partly filled d shell can absorb light far below this gap.", "The remaining notes are on the crystal's structure and ground state.", "A real form can lie above another if it is made at high pressure or temperature. DFT can also misrank two forms, as r²SCAN puts rutile above anatase, and hcp Co above bcc.", "r²SCAN+U can choose the wrong magnetic order, or give one to a crystal that really has none."], "values": {"band_gap_eV": 2.93, "gap_type": "direct", "least_direct_gap_eV": 2.93, "sizes_of_the_largest_moments_within_atomic_spheres_μB": {"Fe": 4.07, "O": 0.29}}, "measured": ["Measured: ordered moment 2.48 μB (spinel, for Fe, Fe3+ on octahedral B site, 14 mol% Mg on A sites, neutron diffraction)."], "structure": {"origin_choice": 2, "cell": {"a": 8.468}, "sites": [["Mg", "8a", 0.125, 0.125, 0.125], ["Fe", "16d", 0.5, 0.5, 0.5], ["O", "32e", 0.26, 0.26, 0.26]], "relaxed_in": "r²SCAN+U (U = 2.5 eV on Fe)", "starting_structure": "a calculated one from the Materials Project"}, "ground_state": {"method": "r²SCAN+U", "program": "dft", "energy_above_hull_meV_per_atom": 44, "band_gap_eV": 1.99, "magnetic_order": "antiferromagnetic"}, "notes_on_the_results": {"notes": ["The remaining notes are on the crystal's structure and ground state.", "The crystal lies 44 meV per atom above another structure of this formula, one from the Materials Project in space group P4_122."]}, "run_times": {"this_property": ["HSE06 single point (28 atoms, 32 k-points, spin-polarised): 3.1 min on 16 vCPUs (AMD EPYC)."]}}